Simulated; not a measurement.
{"formula": "Au3In2", "space_group": "P-3m1", "property": "surface energy and work function", "of": {"face": "(0 0 0 1)", "termination": "In, with Au at 0.73 Å beneath it as cut"}, "method": {"name": "r²SCAN on a slab", "program": "dft", "known_error": "In our r²SCAN tests, work functions were 0.2 eV too low on average and up to 0.7 (37 faces of 16 crystals), and five elements' mean surface energies within 21% of measurement; compounds' are untested."}, "notes": ["The surface stress is rough: in our test on one face of a metal, it went from 0.8 to 1.9 N/m with the mesh and the thickness.", "The cut breaks 16.3 In–In (3.36 Å) and 10.8 Au–In (2.78 Å) bonds per nm², for the two new faces together.", "The slab is bare and stoichiometric. A learned potential (PET-OMat) chose its cut and starting positions, from which r²SCAN relaxed it. A reconstruction may have been missed, and no other thickness was tried.", "The values leave out spin–orbit coupling."], "structure": {"cell": {"a": 4.616, "c": 5.748}, "sites": [["Au", "1a", 0, 0, 0], ["Au", "2d", "1/3", "2/3", 0.1944], ["In", "2d", "1/3", "2/3", 0.6786]], "relaxed_in": "r²SCAN", "starting_structure": "a calculated one from the Materials Project", "slab": {"atoms": 15, "thickness_A": 17.2, "surface_cell": {"a": 4.62, "b": 4.62, "gamma": 120.0}}}, "values": {"surface_energy_J_per_m2": 0.65, "work_function_eV": 4.28, "tensile_surface_stress_averaged_over_directions_N_per_m": 1.4, "outer_atoms_move_out_from_slab_middle_A": {"In": 0.08}}, "ground_state": {"method": "r²SCAN", "program": "dft", "energy_above_hull_meV_per_atom": 7, "magnetic_order": "none"}, "run_times": {"this_property": ["The learned potential PET-OMat, screening and relaxations of candidate slabs, 3 runs (at most 112 atoms): from 49 s (1 face) to 4.5 min (13 faces) on 16 vCPUs, summing to 6.5 min.", "r²SCAN relaxation in a fixed cell, 5 runs (cell with vacuum): from 15 s (15 atoms, 64 k-points, 4 steps) to 11 min (40 atoms, 28 k-points, 9 steps) on 16 vCPUs (AMD EPYC), summing to 26 min.", "r²SCAN single point, 4 runs: from 13 s (5 atoms, 12×12×12 k-mesh) to 2.0 min (5 atoms, 2,880 k-points) on 4 vCPUs (AMD EPYC), summing to 4.5 min.", "r²SCAN single point, 6 runs: from 34 s (25 atoms, 144 k-points, cell with vacuum) to 2.4 min (40 atoms, 60 k-points, cell with vacuum) on 16 vCPUs, summing to 8.8 min.", "Together these used 11 vCPU-hours.", "These runs were for 5 cuts of its faces together."]}}